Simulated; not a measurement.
{"material": "amorphous Hf₇₃Al₂₇ oxynitride with 17% N", "nominal_atomic_percent": {"Al": 9.93, "Hf": 26.85, "N": 10.75, "O": 52.47}, "how_its_cells_were_made": "The learned potential PET-MAD-S 1.6 cooled 6 melts of about 100 atoms (starting temperature 4200 to 4500 K) at 92 to 99 K/ps, with its pressure corrected to DFT's, to 45% of their starting temperature, and then to 300 K in a few ps. VASP, in r²SCAN+rVV10 without spin, then relaxed each glass's atoms and volume at 0 K. Springs kept the hot anions from pairing. So fast a quench leaves more disorder than a real glass has, and the composition may really crystallise or unmix.", "cell": "Number 5 of 6. One cell's values scatter about the glass's.", "atoms_in_the_cell": {"Al": 10, "Hf": 26, "N": 10, "O": 52}, "structure": {"method": "A learned potential's quench, last relaxed in r²SCAN+rVV10 by our DFT code.", "cubic_cell_side_angstrom": 10.49, "positions_angstrom": {"Al": [[6.08, 10.32, 3.87], [2.07, 7.61, 4.83], [4.78, 7.46, 6.61], [7.71, 5.73, 0.87], [4.3, 6.24, 4.23], [1.52, 8.91, 9.41], [0.82, 8.41, 2.57], [6.62, 2.42, 2.93], [8.97, 1.52, 4.85], [6.61, 8.24, 1.89]], "Hf": [[1.62, 5.26, 7.76], [7.57, 6.66, 7.85], [8.86, 0.48, 1.83], [4.18, 6.88, 9.8], [10.16, 5.51, 5.32], [8.64, 7.9, 3.88], [3.84, 9.63, 1.2], [10.21, 3.24, 10.13], [9.57, 10.45, 9.23], [1.42, 1.47, 7.58], [10.15, 6.79, 10.21], [9.48, 3.68, 2.71], [3.69, 1.96, 9.94], [4.79, 1.13, 6.98], [7.41, 9.85, 6.7], [0.15, 8.31, 6.82], [1.88, 5.49, 2.19], [4.8, 4.29, 1.96], [1.53, 0.5, 4.54], [6.81, 4.78, 4.74], [8.73, 3.11, 7.16], [3.51, 3.22, 4.79], [6.52, 9.7, 9.83], [4.85, 4.4, 7.63], [1.61, 1.66, 1.71], [6.9, 2.8, 10.19]], "N": [[8.22, 9.05, 8.48], [5.25, 3.24, 3.77], [5.4, 8.19, 0.52], [7.58, 0.99, 3.52], [5.29, 2.76, 8.86], [8.31, 6.09, 4.66], [3.18, 4.91, 3.63], [8.06, 1.3, 6.52], [1.38, 6.55, 6.17], [0.81, 10.02, 8.07]], "O": [[3.5, 5.68, 0.97], [2.35, 2.07, 3.54], [10.18, 1.62, 3.21], [0.78, 3.52, 1.43], [7.51, 4.01, 2.9], [1.74, 10.05, 2.65], [0.17, 1.3, 5.75], [6.49, 7.87, 6.63], [3.91, 7.88, 8.05], [5.67, 5.92, 3.21], [8.4, 3.69, 9.14], [2.76, 8.31, 10.46], [3.35, 5.23, 8.81], [0.41, 4.81, 3.58], [8.88, 3.39, 4.95], [6.74, 8.7, 3.62], [2.51, 0.47, 0.37], [5.13, 2.92, 6.22], [8.99, 9.02, 5.63], [1.51, 9.19, 5.44], [2.89, 3.98, 6.69], [7.49, 9.65, 1.19], [5.86, 2.43, 1.35], [5.9, 10.36, 8.05], [9.31, 5.0, 1.01], [9.41, 6.65, 7.1], [3.28, 2.92, 1.2], [5.63, 10.43, 5.55], [8.17, 6.59, 9.81], [7.28, 4.65, 6.89], [10.42, 1.04, 0.48], [8.65, 2.56, 1.14], [4.72, 10.27, 2.81], [9.73, 9.32, 2.66], [0.13, 7.44, 4.15], [10.01, 1.92, 8.44], [0.98, 7.36, 8.65], [7.77, 0.91, 9.92], [3.86, 7.71, 5.11], [5.74, 6.05, 8.58], [2.9, 1.26, 5.86], [5.06, 5.68, 5.84], [4.94, 0.33, 10.48], [3.26, 0.86, 8.26], [6.3, 4.78, 0.53], [1.74, 2.66, 9.27], [0.6, 6.98, 1.45], [10.42, 8.92, 10.34], [0.08, 4.12, 6.86], [7.91, 7.08, 1.97], [2.37, 7.45, 3.06], [0.45, 5.05, 9.49]]}}, "density": {"method": "The volume that VASP's r²SCAN+rVV10 gave after the learned potential's quench.", "known_error": "It was 4% from the measured density (root mean square) in 45 oxide glasses and dense films.", "g_per_cm3": 8.46}, "thermal_conductivity": {"method": "Calculated by the harmonic theory of Allen and Feldman, in r²SCAN+rVV10 without spin, by our plane-wave PAW DFT code. That relaxed the cell's atoms again at its volume, to 0.003 eV/Å, and found its force constants by perturbation theory, at 500 eV and Γ. They were interpolated to 4×4×4 wavevectors, with the long-ranged forces of the Born charges. A mode's diffusivity sums its couplings to the others by the heat flux, and we gave that sum's delta function a Gaussian's standard deviation of 1.3 meV, which is four spacings of the lower half of the modes. The modes have Bose–Einstein statistics, and the structure is frozen at every temperature. Anharmonicity, the long free paths of sound waves, any electrons' heat and a film's interfaces are left out.", "known_error": "It usually reads low, and it failed its check on films. For about 55 bulk oxide glasses at room temperature, it gave a median 0.8 of the measured value, and 0.65 to 1.1 for eight in ten. About a quarter of those were measured as diffusivities, which we multiplied by our own heat capacities. For 19 oxide and nitride films the median was 0.8 too, but that range was 0.5 to 1.6, and it predicted the changes between one laboratory's films no better than assuming none. In–Zn and In–Ga–Zn oxides read 0.45 to 0.75, and no oxide of Hf or Zr could be checked. Other temperatures are nearly unchecked, and the cold values can be much lower still, as Si₃N₄'s was at 100 K.", "at_300_k_w_per_m_k": 0.864, "along_x_y_and_z_at_300_k_w_per_m_k": [0.859, 0.8, 0.934], "by_temperature_w_per_m_k": {"100 K": 0.403, "150 K": 0.568, "200 K": 0.697, "250 K": 0.794, "300 K": 0.864, "400 K": 0.954, "500 K": 1.01, "600 K": 1.04}}, "dielectric_response": {"method": "Perturbation theory in r²SCAN+rVV10 by our DFT code, on a shifted 2×2×2 mesh, with the ions' part from the harmonic modes at Γ. One soft mode can dominate that part in a cell.", "known_error": "These weren't themselves checked against measurements. In 356 oxide cells both constants were a median 2% above those of a method in VASP, whose static constant erred by about 25% against measured oxides. That one was 1.6 to 1.8 times too high for five of nine films with much La or Zr, and only 0.4 to 0.6 of the four highest measured constants, those of Nb₂O₅, SrTa₂O₆, LaLuO₃ and a bismuth borate.", "electronic_dielectric_constant": 4.57, "static_dielectric_constant": 23.0, "mean_born_charges_e": {"Al": 2.94, "Hf": 4.89, "N": -2.93, "O": -2.44}}, "run_times": ["r²SCAN+rVV10 relaxation, perturbation theory with a field and Allen–Feldman sums in our DFT code (98 atoms): 735 s on 16 vCPUs (AMD EPYC)."]}